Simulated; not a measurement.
{"formula": "Ba3GaS4Cl", "space_group": "Pnma", "property": "infrared spectrum", "method": {"name": "r²SCAN+rVV10, from the harmonic vibrations at Γ and the Born charges, with the response to a field in r²SCAN", "program": "dft", "known_error": "In our tests of r²SCAN on 200 measured infrared and Raman lines of 41 crystals, half of the frequencies were within 1.6% and nine in ten within 7%, soft ones worst, but no intensity was compared with a measurement."}, "notes": ["By symmetry, the optical modes are 16Ag + 11B1g + 16B2g + 11B3g, seen in Raman spectra alone; 15B1u + 10B2u + 15B3u, seen in infrared spectra alone; and 11Au, seen in neither.", "Only a few kinds of bond are examined in naming a mode's motion, so it may also stretch others.", "The lines are at their harmonic, transverse frequencies. Stability away from Γ wasn't calculated. Intensities are areas, averaged over directions and for a mole of the formula as it's written. A relative one has the largest as 100, and is null where symmetry forbids the line. Brackets give the direction of the field that is absorbed. Only the main shares of the kinetic energy are given.", "The remaining notes are on the crystal's structure and ground state.", "The gap in r²SCAN+rVV10 is typically 20 to 30% too narrow, by our tests."], "values": {"infrared_active_lines": 40, "strongest_line_cm-1": 384, "its_intensity_km_per_mol": 437, "total_intensity_km_per_mol": 2792, "highest_polar_longitudinal_frequency_cm-1": 414, "lines": [{"frequency_cm-1": 45, "symmetry": "Au", "relative_intensity": null, "raman_active": false, "kinetic_energy": "Ba 73%, S 21%"}, {"frequency_cm-1": 48, "symmetry": "Ag", "relative_intensity": null, "raman_active": true, "kinetic_energy": "Ba 89%"}, {"frequency_cm-1": 48, "symmetry": "B3g", "relative_intensity": null, "raman_active": true, "kinetic_energy": "Ba 75%, S 21%"}, {"frequency_cm-1": 51, "symmetry": "B1g", "relative_intensity": null, "raman_active": true, "kinetic_energy": "Ba 97%"}, {"frequency_cm-1": 52, "symmetry": "Au", "relative_intensity": null, "raman_active": false, "kinetic_energy": "Ba 91%"}, {"frequency_cm-1": 55, "symmetry": "B3u (∥ a)", "relative_intensity": 1, "raman_active": false, "kinetic_energy": "Ba 56%, S 26%, Ga 16%"}, {"frequency_cm-1": 58, "symmetry": "B3g", "relative_intensity": null, "raman_active": true, "kinetic_energy": "Ba 60%, S 30%"}, {"frequency_cm-1": 60, "symmetry": "B1u (∥ c)", "relative_intensity": 0, "raman_active": false, "kinetic_energy": "Ba 90%"}, {"frequency_cm-1": 61, "symmetry": "B2g", "relative_intensity": null, "raman_active": true, "kinetic_energy": "Ba 87%"}, {"frequency_cm-1": 62, "symmetry": "B2u (∥ b)", "relative_intensity": 0, "raman_active": false, "kinetic_energy": "Ba 95%"}, {"frequency_cm-1": 62, "symmetry": "Au", "relative_intensity": null, "raman_active": false, "kinetic_energy": "Ba 83%"}, {"frequency_cm-1": 65, "symmetry": "Ag", "relative_intensity": null, "raman_active": true, "kinetic_energy": "Ba 67%, S 16%"}, {"frequency_cm-1": 68, "symmetry": "B3g", "relative_intensity": null, "raman_active": true, "kinetic_energy": "Ba 84%"}, {"frequency_cm-1": 68, "symmetry": "B1g", "relative_intensity": null, "raman_active": true, "kinetic_energy": "Ba 94%"}, {"frequency_cm-1": 68, "symmetry": "B2g", "relative_intensity": null, "raman_active": true, "kinetic_energy": "Ba 82%"}, {"frequency_cm-1": 70, "symmetry": "B2u (∥ b)", "relative_intensity": 0, "raman_active": false, "kinetic_energy": "Ba 90%"}, {"frequency_cm-1": 72, "symmetry": "B1u (∥ c)", "relative_intensity": 6, "raman_active": false, "kinetic_energy": "Ba 77%"}, {"frequency_cm-1": 73, "symmetry": "Ag", "relative_intensity": null, "raman_active": true, "kinetic_energy": "Ba 64%, S 19%, Ga 16%"}, {"frequency_cm-1": 73, "symmetry": "B1g", "relative_intensity": null, "raman_active": true, "kinetic_energy": "Ba 73%, S 15%"}, {"frequency_cm-1": 75, "symmetry": "B2g", "relative_intensity": null, "raman_active": true, "kinetic_energy": "Ba 66%, Cl 15%"}, {"frequency_cm-1": 77, "symmetry": "B3u (∥ a)", "relative_intensity": 1, "raman_active": false, "kinetic_energy": "Ba 88%"}, {"frequency_cm-1": 77, "symmetry": "Au", "relative_intensity": null, "raman_active": false, "kinetic_energy": "Ba 91%"}, {"frequency_cm-1": 77, "symmetry": "B2u (∥ b)", "relative_intensity": 1, "raman_active": false, "kinetic_energy": "Ba 85%"}, {"frequency_cm-1": 80, "symmetry": "Ag", "relative_intensity": null, "raman_active": true, "kinetic_energy": "Ba 92%"}, {"frequency_cm-1": 83, "symmetry": "B3u (∥ a)", "relative_intensity": 17, "raman_active": false, "kinetic_energy": "Ba 64%, S 16%"}, {"frequency_cm-1": 85, "symmetry": "Ag", "relative_intensity": null, "raman_active": true, "kinetic_energy": "Ba 86%"}, {"frequency_cm-1": 86, "symmetry": "B1u (∥ c)", "relative_intensity": 0, "raman_active": false, "kinetic_energy": "Ba 83%"}, {"frequency_cm-1": 87, "symmetry": "B2g", "relative_intensity": null, "raman_active": true, "kinetic_energy": "Ba 59%, S 19%, Ga 18%"}, {"frequency_cm-1": 88, "symmetry": "B1g", "relative_intensity": null, "raman_active": true, "kinetic_energy": "Ba 67%, Cl 17%"}, {"frequency_cm-1": 92, "symmetry": "B3g", "relative_intensity": null, "raman_active": true, "kinetic_energy": "Ba 73%"}, {"frequency_cm-1": 92, "symmetry": "B1u (∥ c)", "relative_intensity": 17, "raman_active": false, "kinetic_energy": "Ba 68%"}, {"frequency_cm-1": 94, "symmetry": "Au", "relative_intensity": null, "raman_active": false, "kinetic_energy": "S 66%, Ba 17%", "motion": "turns GaS₄ groups"}, {"frequency_cm-1": 94, "symmetry": "B2g", "relative_intensity": null, "raman_active": true, "kinetic_energy": "Ba 69%"}, {"frequency_cm-1": 98, "symmetry": "B3g", "relative_intensity": null, "raman_active": true, "kinetic_energy": "Cl 59%, Ba 27%"}, {"frequency_cm-1": 99, "symmetry": "B1g", "relative_intensity": null, "raman_active": true, "kinetic_energy": "S 61%, Ba 24%", "motion": "turns GaS₄ groups"}, {"frequency_cm-1": 100, "symmetry": "B2u (∥ b)", "relative_intensity": 10, "raman_active": false, "kinetic_energy": "Cl 73%"}, {"frequency_cm-1": 105, "symmetry": "B1u (∥ c)", "relative_intensity": 26, "raman_active": false, "kinetic_energy": "Ba 36%, S 31%, Ga 29%"}, {"frequency_cm-1": 106, "symmetry": "B3u (∥ a)", "relative_intensity": 8, "raman_active": false, "kinetic_energy": "Ba 65%, S 19%"}, {"frequency_cm-1": 109, "symmetry": "B3g", "relative_intensity": null, "raman_active": true, "kinetic_energy": "S 73%, Ba 26%", "motion": "turns GaS₄ groups"}, {"frequency_cm-1": 109, "symmetry": "Au", "relative_intensity": null, "raman_active": false, "kinetic_energy": "Cl 73%, S 20%"}, {"frequency_cm-1": 113, "symmetry": "Ag", "relative_intensity": null, "raman_active": true, "kinetic_energy": "Cl 55%, Ba 22%, S 16%"}, {"frequency_cm-1": 114, "symmetry": "B3u (∥ a)", "relative_intensity": 2, "raman_active": false, "kinetic_energy": "Cl 59%, Ba 26%"}, {"frequency_cm-1": 115, "symmetry": "Ag", "relative_intensity": null, "raman_active": true, "kinetic_energy": "Ba 46%, Cl 26%, S 23%"}, {"frequency_cm-1": 116, "symmetry": "B2u (∥ b)", "relative_intensity": 35, "raman_active": false, "kinetic_energy": "S 78%", "motion": "turns GaS₄ groups"}, {"frequency_cm-1": 117, "symmetry": "B1g", "relative_intensity": null, "raman_active": true, "kinetic_energy": "Cl 49%, S 36%"}, {"frequency_cm-1": 117, "symmetry": "B2g", "relative_intensity": null, "raman_active": true, "kinetic_energy": "Ba 47%, Cl 32%"}, {"frequency_cm-1": 120, "symmetry": "B3u (∥ a)", "relative_intensity": 28, "raman_active": false, "kinetic_energy": "Ba 71%, S 23%"}, {"frequency_cm-1": 123, "symmetry": "B1u (∥ c)", "relative_intensity": 23, "raman_active": false, "kinetic_energy": "Cl 65%, Ba 20%"}, {"frequency_cm-1": 126, "symmetry": "B1g", "relative_intensity": null, "raman_active": true, "kinetic_energy": "S 72%", "motion": "turns GaS₄ groups"}, {"frequency_cm-1": 127, "symmetry": "B3g", "relative_intensity": null, "raman_active": true, "kinetic_energy": "S 54%, Ba 34%"}, {"frequency_cm-1": 130, "symmetry": "B1u (∥ c)", "relative_intensity": 3, "raman_active": false, "kinetic_energy": "S 76%, Ba 15%", "motion": "turns GaS₄ groups"}, {"frequency_cm-1": 130, "symmetry": "Ag", "relative_intensity": null, "raman_active": true, "kinetic_energy": "S 74%, Cl 22%", "motion": "turns GaS₄ groups"}, {"frequency_cm-1": 131, "symmetry": "B3u (∥ a)", "relative_intensity": 11, "raman_active": false, "kinetic_energy": "Ba 41%, S 35%, Ga 18%"}, {"frequency_cm-1": 132, "symmetry": "B2g", "relative_intensity": null, "raman_active": true, "kinetic_energy": "Cl 41%, Ga 28%, Ba 17%"}, {"frequency_cm-1": 133, "symmetry": "B3u (∥ a)", "relative_intensity": 1, "raman_active": false, "kinetic_energy": "S 70%, Cl 17%", "motion": "turns GaS₄ groups"}, {"frequency_cm-1": 134, "symmetry": "Ag", "relative_intensity": null, "raman_active": true, "kinetic_energy": "Ga 47%, S 34%", "motion": "shifts GaS₄ groups"}, {"frequency_cm-1": 136, "symmetry": "B2u (∥ b)", "relative_intensity": 17, "raman_active": false, "kinetic_energy": "S 77%", "motion": "turns GaS₄ groups"}, {"frequency_cm-1": 138, "symmetry": "B2g", "relative_intensity": null, "raman_active": true, "kinetic_energy": "S 81%, Ba 17%", "motion": "turns GaS₄ groups"}, {"frequency_cm-1": 138, "symmetry": "Au", "relative_intensity": null, "raman_active": false, "kinetic_energy": "S 84%", "motion": "turns GaS₄ groups"}, {"frequency_cm-1": 141, "symmetry": "B1u (∥ c)", "relative_intensity": 18, "raman_active": false, "kinetic_energy": "S 49%, Ba 26%"}, {"frequency_cm-1": 148, "symmetry": "B2g", "relative_intensity": null, "raman_active": true, "kinetic_energy": "Ba 39%, Ga 33%, S 26%"}, {"frequency_cm-1": 149, "symmetry": "B1g", "relative_intensity": null, "raman_active": true, "kinetic_energy": "S 60%, Ga 28%"}, {"frequency_cm-1": 150, "symmetry": "Au", "relative_intensity": null, "raman_active": false, "kinetic_energy": "S 51%, Ba 27%, Ga 21%"}, {"frequency_cm-1": 151, "symmetry": "B2u (∥ b)", "relative_intensity": 37, "raman_active": false, "kinetic_energy": "S 61%, Ba 22%"}, {"frequency_cm-1": 154, "symmetry": "B3g", "relative_intensity": null, "raman_active": true, "kinetic_energy": "S 63%, Ga 20%"}, {"frequency_cm-1": 155, "symmetry": "Ag", "relative_intensity": null, "raman_active": true, "kinetic_energy": "Cl 49%, S 36%"}, {"frequency_cm-1": 158, "symmetry": "B3u (∥ a)", "relative_intensity": 32, "raman_active": false, "kinetic_energy": "Cl 71%, S 15%"}, {"frequency_cm-1": 159, "symmetry": "B1u (∥ c)", "relative_intensity": 6, "raman_active": false, "kinetic_energy": "Cl 65%"}, {"frequency_cm-1": 166, "symmetry": "B2g", "relative_intensity": null, "raman_active": true, "kinetic_energy": "Cl 78%"}, {"frequency_cm-1": 172, "symmetry": "B2u (∥ b)", "relative_intensity": 0, "raman_active": false, "kinetic_energy": "S 90%", "motion": "bends GaS₄ groups"}, {"frequency_cm-1": 179, "symmetry": "B2g", "relative_intensity": null, "raman_active": true, "kinetic_energy": "S 85%", "motion": "bends GaS₄ groups"}, {"frequency_cm-1": 180, "symmetry": "B3u (∥ a)", "relative_intensity": 5, "raman_active": false, "kinetic_energy": "S 63%, Ga 34%", "motion": "bends GaS₄ groups"}, {"frequency_cm-1": 180, "symmetry": "B1g", "relative_intensity": null, "raman_active": true, "kinetic_energy": "S 87%", "motion": "bends GaS₄ groups"}, {"frequency_cm-1": 182, "symmetry": "B1u (∥ c)", "relative_intensity": 0, "raman_active": false, "kinetic_energy": "S 70%, Cl 17%", "motion": "bends GaS₄ groups"}, {"frequency_cm-1": 184, "symmetry": "B3g", "relative_intensity": null, "raman_active": true, "kinetic_energy": "S 71%, Ga 22%", "motion": "bends GaS₄ groups"}, {"frequency_cm-1": 186, "symmetry": "Au", "relative_intensity": null, "raman_active": false, "kinetic_energy": "S 88%", "motion": "bends GaS₄ groups"}, {"frequency_cm-1": 186, "symmetry": "Ag", "relative_intensity": null, "raman_active": true, "kinetic_energy": "S 71%", "motion": "bends GaS₄ groups"}, {"frequency_cm-1": 188, "symmetry": "Ag", "relative_intensity": null, "raman_active": true, "kinetic_energy": "S 64%, Ga 29%", "motion": "bends GaS₄ groups"}, {"frequency_cm-1": 191, "symmetry": "B1u (∥ c)", "relative_intensity": 32, "raman_active": false, "kinetic_energy": "S 65%, Ga 28%", "motion": "bends GaS₄ groups"}, {"frequency_cm-1": 192, "symmetry": "B2u (∥ b)", "relative_intensity": 37, "raman_active": false, "kinetic_energy": "S 71%, Ga 24%", "motion": "bends GaS₄ groups"}, {"frequency_cm-1": 192, "symmetry": "B3u (∥ a)", "relative_intensity": 28, "raman_active": false, "kinetic_energy": "S 60%, Ga 29%", "motion": "bends GaS₄ groups"}, {"frequency_cm-1": 199, "symmetry": "Ag", "relative_intensity": null, "raman_active": true, "kinetic_energy": "S 76%", "motion": "bends GaS₄ groups"}, {"frequency_cm-1": 199, "symmetry": "B2g", "relative_intensity": null, "raman_active": true, "kinetic_energy": "S 82%", "motion": "bends GaS₄ groups"}, {"frequency_cm-1": 201, "symmetry": "Au", "relative_intensity": null, "raman_active": false, "kinetic_energy": "S 77%, Ga 18%", "motion": "bends GaS₄ groups"}, {"frequency_cm-1": 214, "symmetry": "B2g", "relative_intensity": null, "raman_active": true, "kinetic_energy": "S 80%", "motion": "bends GaS₄ groups"}, {"frequency_cm-1": 215, "symmetry": "B3g", "relative_intensity": null, "raman_active": true, "kinetic_energy": "S 91%", "motion": "bends GaS₄ groups"}, {"frequency_cm-1": 218, "symmetry": "B3u (∥ a)", "relative_intensity": 5, "raman_active": false, "kinetic_energy": "S 81%", "motion": "bends GaS₄ groups"}, {"frequency_cm-1": 226, "symmetry": "B1u (∥ c)", "relative_intensity": 2, "raman_active": false, "kinetic_energy": "S 86%", "motion": "bends GaS₄ groups"}, {"frequency_cm-1": 226, "symmetry": "B1g", "relative_intensity": null, "raman_active": true, "kinetic_energy": "S 83%", "motion": "bends GaS₄ groups"}, {"frequency_cm-1": 351, "symmetry": "Ag", "relative_intensity": null, "raman_active": true, "kinetic_energy": "S 78%, Ga 22%", "motion": "stretches Ga–S antisymmetrically"}, {"frequency_cm-1": 352, "symmetry": "B2g", "relative_intensity": null, "raman_active": true, "kinetic_energy": "S 76%, Ga 24%", "motion": "stretches Ga–S antisymmetrically"}, {"frequency_cm-1": 355, "symmetry": "B1u (∥ c)", "relative_intensity": 25, "raman_active": false, "kinetic_energy": "S 75%, Ga 25%", "motion": "stretches Ga–S antisymmetrically"}, {"frequency_cm-1": 358, "symmetry": "Ag", "relative_intensity": null, "raman_active": true, "kinetic_energy": "S 77%, Ga 22%", "motion": "stretches Ga–S antisymmetrically"}, {"frequency_cm-1": 359, "symmetry": "B3u (∥ a)", "relative_intensity": 63, "raman_active": false, "kinetic_energy": "S 77%, Ga 23%", "motion": "stretches Ga–S antisymmetrically"}, {"frequency_cm-1": 363, "symmetry": "B3u (∥ a)", "relative_intensity": 4, "raman_active": false, "kinetic_energy": "S 86%", "motion": "stretches Ga–S"}, {"frequency_cm-1": 364, "symmetry": "B1u (∥ c)", "relative_intensity": 25, "raman_active": false, "kinetic_energy": "S 80%, Ga 19%", "motion": "stretches Ga–S"}, {"frequency_cm-1": 377, "symmetry": "B2g", "relative_intensity": null, "raman_active": true, "kinetic_energy": "S 84%, Ga 15%", "motion": "stretches Ga–S"}, {"frequency_cm-1": 382, "symmetry": "B3u (∥ a)", "relative_intensity": 0, "raman_active": false, "kinetic_energy": "S 91%", "motion": "stretches Ga–S"}, {"frequency_cm-1": 383, "symmetry": "B1u (∥ c)", "relative_intensity": 9, "raman_active": false, "kinetic_energy": "S 93%", "motion": "stretches Ga–S"}, {"frequency_cm-1": 383, "symmetry": "Ag", "relative_intensity": null, "raman_active": true, "kinetic_energy": "S 97%", "motion": "stretches Ga–S"}, {"frequency_cm-1": 384, "symmetry": "Au", "relative_intensity": null, "raman_active": false, "kinetic_energy": "S 69%, Ga 30%", "motion": "stretches Ga–S antisymmetrically"}, {"frequency_cm-1": 384, "symmetry": "B2u (∥ b)", "relative_intensity": 100, "raman_active": false, "kinetic_energy": "S 70%, Ga 30%", "motion": "stretches Ga–S antisymmetrically"}, {"frequency_cm-1": 385, "symmetry": "B2g", "relative_intensity": null, "raman_active": true, "kinetic_energy": "S 89%", "motion": "stretches Ga–S"}, {"frequency_cm-1": 394, "symmetry": "B3g", "relative_intensity": null, "raman_active": true, "kinetic_energy": "S 71%, Ga 29%", "motion": "stretches Ga–S antisymmetrically"}, {"frequency_cm-1": 395, "symmetry": "B1g", "relative_intensity": null, "raman_active": true, "kinetic_energy": "S 71%, Ga 29%", "motion": "stretches Ga–S antisymmetrically"}]}, "structure": {"cell": {"a": 12.261, "b": 9.573, "c": 8.411}, "sites": [["Ba", "4c", 0.0186, 0.25, 0.0865], ["Ba", "8d", 0.1676, 0.0195, 0.5833], ["Ga", "4c", 0.3934, 0.25, 0.8104], ["S", "4c", 0.2119, 0.25, 0.8621], ["S", "4c", 0.4932, 0.25, 0.0366], ["S", "8d", 0.0736, 0.5478, 0.1873], ["Cl", "4c", 0.2685, 0.25, 0.3316]], "relaxed_in": "r²SCAN+rVV10", "starting_structure": "a measured one from the Crystallography Open Database"}, "ground_state": {"method": "r²SCAN+rVV10", "program": "dft", "energy_above_hull_meV_per_atom": 0, "magnetic_order": "none"}, "notes_on_the_results": {"notes": ["The Born charges, as means over directions and each element's atoms, are 2.69 for Ba, 2.39 for Ga, −2.24 for S and −1.49 for Cl. A line's dipole needn't follow from the mean Born charges, since their principal values run from 2.15 to 3.09 for Ba and from −2.90 to −1.90 for S."]}, "run_times": {"this_property": ["r²SCAN+rVV10 finite-difference Γ-point phonons with their ground state (36 atoms, 12 k-points): 3.2 min on 16 vCPUs (AMD EPYC).", "r²SCAN DFPT permittivity and Born charges with their ground state (36 atoms, 12 k-points, further k-points of its own for the field's response): 44 s on 16 vCPUs (AMD EPYC).", "Together these used 63 vCPU-minutes."]}}